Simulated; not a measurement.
{"material": "amorphous SiO₂/largely crystalline HfO₂ with an oxide layer of 75% Mg and 25% Ba", "family": "dipole layers between amorphous silica and largely crystalline hafnia", "design": {"dopant": "Mg", "codopant": "Ba", "share": 25}, "added_cations_1e14_per_cm2": {"Ba": 1.81, "Mg": 5.44}, "method": "Learned potentials made this structure. NEP89 quenched the two films, and PET-MAD relaxed them, and then, with every mass set to 25 u, melted the middle of the stack at 5000 K, held it at 3200 K for 4.5 ps, cooled it to 1400 K in 9 ps and then to 100 K, and relaxed it. r²SCAN at 500 eV (PAW, Γ point, dipole correction) then relaxed it for up to 12 steps, towards 0.12 eV/Å. Atoms tagged 0 stayed where the potentials put them, and those tagged 2 moved as one body. The undoped stacks' and crystalline oxides' values were calculated beforehand in the DFT code, with the same PAW files. A threshold shift is the vacuum step of a blank, which is the same stack with a layer of HfO₂, less this stack's.", "check_against_measurements": "This method missed its check: for six elements, differences between mean shifts were 0.32 V off, where 0.25 was allowed and predicting no change gives 0.44. That supports a large change's direction, and not its size. The other quantities are unchecked. No measured shift was compared for Ba.", "limits": "There is no silicon channel, gate metal or fixed charge, and the layer was put at the interface by hand. The potentials have no explicit long-range electrostatics. PET-MAD's energies favour large dipoles more than r²SCAN's do, so it probably exaggerates differences between layers. The slab's free faces can set its gap. The melt's height is fixed by an assumed volume for each oxide, which the added thickness mostly repeats.", "note": "This is one small glass. Its step scatters from glass to glass by 0.6 to 1.2 V, depending on the layer, so only the mean of many is a prediction. A state's shares are as the DFT code divides it among the atoms, and another division would give other shares.", "zero_of_the_shifts": "The blank only adds HfO₂ to HfO₂, which should shift nothing, yet its vacuum step lies 0.26 ± 0.05 V from that of the stack with no layer, for an unknown cause. So the zero of these shifts is unsure by about that much, and those from the blank were mostly more negative than the measured ones.", "threshold_shift_of_all_cells_V": {"mean": -0.705, "standard_error": 0.079, "cells": 128, "mean_from_the_stack_with_no_layer": -0.441}, "r2SCAN": {"vacuum_step_hafnia_less_silica_eV": -2.526, "slab_gap_eV": 2.9, "highest_filled_state_shares": {"O": 0.94, "Si": 0.04, "Hf": 0.0, "Ba": 0.0, "Mg": 0.02}, "lowest_empty_state_shares": {"O": 0.4, "Si": 0.0, "Hf": 0.6, "Ba": 0.0, "Mg": 0.0}, "threshold_shift_V": 0.9, "largest_force_left_eV_per_angstrom": 0.158, "dopants": {"Ba": {"effective_coordination_number": 6.47, "oxygen_bond_angstrom": 2.753, "share_of_its_oxygens_on_Si": 0.64, "share_of_its_oxygens_on_Hf": 0.5}, "Mg": {"effective_coordination_number": 3.88, "oxygen_bond_angstrom": 1.993, "share_of_its_oxygens_on_Si": 0.82, "share_of_its_oxygens_on_Hf": 0.24}}, "Si_O_Si_bridges": 40, "oxygens_on_one_Si": 17, "O_O_bonds": 0}, "structure_from_the_learned_potentials": {"cell_angstrom": [10.5, 10.5, 28.0], "elements": "O Si O O O O O O O O O O O Si Si Si O O Si Si O O O O Si Si O Si Si O Si O Si O O O O Si O Si Si O O O Si O O O O O Si O O O O O O O Si O Si O Si O O Si Si Si Si O O O O Hf O O O Hf O O O Hf O O Hf O O Hf Hf O O Hf O O O O Hf O O O O Hf Hf O Hf O Hf Hf O Hf O O O Hf O O Hf O O Hf O O O Hf Hf O Hf O O O O Hf Hf O O Hf O O O O O Hf O O O Ba Ba O Mg Mg Mg Mg O O O O O Mg O Mg", "tags": "1001100011101111001100100000111001101100011111010110100111100001110011001211212221112211222111111221212222212112122211212211211122122112211122211111111111111111", "positions_angstrom": [[7.807, 10.221, 11.628], [8.002, 7.991, 5.893], [7.133, 3.147, 7.264], [8.034, 6.405, 9.262], [1.309, 4.778, 16.42], [8.863, 3.274, 5.356], [6.727, 7.056, 5.507], [1.797, 2.548, 8.343], [8.917, 8.256, 12.788], [5.097, 4.344, 12.811], [2.852, 3.074, 14.676], [3.029, 1.208, 6.429], [10.484, 10.1, 11.732], [6.267, 9.924, 12.058], [6.158, 3.316, 13.518], [10.094, 0.698, 15.664], [7.755, 9.486, 5.232], [6.931, 1.698, 5.008], [4.616, 4.568, 11.169], [1.934, 1.839, 14.173], [6.109, 5.636, 7.64], [7.339, 0.576, 7.368], [0.632, 4.411, 9.467], [2.779, 5.827, 8.245], [5.842, 5.8, 6.052], [6.678, 1.872, 8.135], [9.803, 2.257, 7.812], [6.895, 0.259, 5.809], [4.807, 7.642, 10.819], [0.588, 1.918, 15.164], [1.638, 5.944, 15.227], [10.271, 7.116, 8.024], [10.006, 3.238, 6.494], [2.151, 0.207, 10.704], [4.69, 2.902, 10.795], [5.298, 10.439, 5.811], [5.953, 4.933, 10.218], [6.001, 2.019, 10.948], [10.113, 4.796, 6.94], [2.876, 5.554, 6.645], [8.895, 7.682, 8.683], [7.022, 2.012, 9.695], [7.236, 4.167, 14.432], [4.365, 6.317, 11.674], [9.104, 9.219, 11.509], [1.516, 6.722, 10.566], [8.03, 8.326, 7.478], [2.998, 4.637, 10.676], [1.516, 6.285, 6.06], [5.918, 8.363, 11.807], [0.91, 0.954, 11.352], [4.183, 9.732, 7.977], [5.398, 0.454, 11.108], [0.881, 2.665, 5.844], [4.234, 6.1, 5.922], [9.198, 8.622, 9.984], [2.805, 0.498, 14.38], [3.634, 8.64, 10.586], [1.94, 5.444, 9.657], [3.01, 3.944, 6.452], [10.464, 6.344, 6.601], [6.355, 4.455, 5.237], [4.367, 0.51, 7.015], [2.381, 8.026, 13.138], [6.8, 2.423, 12.304], [6.458, 6.036, 9.141], [2.219, 2.569, 6.763], [7.271, 3.165, 5.652], [0.375, 2.828, 9.041], [5.59, 7.356, 9.456], [9.401, 7.14, 5.594], [5.075, 1.674, 7.917], [0.314, 2.073, 19.291], [9.148, 10.024, 22.565], [6.009, 9.456, 18.094], [2.206, 7.697, 17.684], [5.648, 8.56, 21.171], [8.891, 5.62, 18.844], [2.148, 0.783, 20.985], [2.148, 3.309, 21.173], [7.398, 0.818, 22.94], [7.386, 8.113, 17.409], [3.496, 4.802, 18.378], [5.965, 1.655, 17.075], [7.397, 7.442, 21.461], [3.896, 6.068, 22.932], [5.575, 6.985, 17.292], [3.366, 3.949, 16.397], [2.148, 10.026, 22.566], [3.899, 8.876, 22.992], [9.146, 0.778, 20.982], [5.589, 0.822, 18.802], [7.497, 1.478, 19.299], [8.88, 9.407, 17.901], [3.644, 10.237, 18.428], [7.436, 8.07, 15.432], [6.909, 3.252, 16.345], [3.898, 0.818, 22.936], [2.148, 8.559, 21.174], [0.296, 7.271, 19.318], [5.648, 6.035, 20.98], [2.022, 6.092, 18.927], [3.898, 2.193, 21.465], [9.148, 3.304, 21.176], [5.648, 4.777, 22.561], [7.395, 3.628, 22.991], [3.896, 7.444, 21.463], [0.215, 3.29, 17.402], [7.397, 8.876, 22.988], [4.116, 8.486, 17.613], [3.984, 2.015, 19.402], [0.399, 3.625, 22.991], [7.424, 7.111, 19.29], [5.649, 10.027, 22.565], [9.149, 8.555, 21.173], [0.395, 6.066, 22.941], [9.33, 0.57, 18.912], [3.948, 7.13, 19.381], [9.151, 6.028, 20.98], [2.205, 1.045, 18.864], [2.142, 6.032, 20.982], [3.898, 3.627, 22.991], [0.31, 4.726, 18.834], [0.245, 8.376, 17.462], [0.397, 7.438, 21.466], [9.657, 1.447, 17.098], [5.433, 5.602, 18.743], [0.846, 7.31, 15.632], [0.398, 8.875, 22.992], [7.397, 6.069, 22.932], [6.081, 10.087, 13.649], [2.147, 4.776, 22.564], [7.397, 2.191, 21.466], [8.866, 4.0, 16.913], [5.366, 4.375, 16.767], [0.398, 2.19, 21.465], [5.648, 3.31, 21.17], [9.15, 6.88, 17.277], [0.736, 10.071, 18.662], [2.176, 2.458, 17.383], [5.65, 0.784, 20.984], [9.148, 4.775, 22.565], [0.396, 0.816, 22.936], [4.009, 9.059, 15.738], [0.083, 1.926, 10.345], [5.124, 7.146, 14.237], [9.105, 6.173, 14.417], [1.287, 1.828, 12.674], [2.238, 6.222, 12.343], [2.13, 9.107, 14.731], [3.777, 10.336, 9.728], [4.753, 0.455, 14.875], [7.159, 4.574, 18.771], [3.257, 5.823, 15.466], [8.796, 0.5, 14.816], [0.489, 9.848, 15.915], [1.127, 5.463, 13.793], [7.954, 9.46, 14.172], [5.626, 2.346, 14.711], [1.88, 8.72, 11.341]]}, "structure_after_r2SCAN": {"cell_angstrom": [10.5, 10.5, 28.0], "elements": "O Si O O O O O O O O O O O Si Si Si O O Si Si O O O O Si Si O Si Si O Si O Si O O O O Si O Si Si O O O Si O O O O O Si O O O O O O O Si O Si O Si O O Si Si Si Si O O O O Hf O O O Hf O O O Hf O O Hf O O Hf Hf O O Hf O O O O Hf O O O O Hf Hf O Hf O Hf Hf O Hf O O O Hf O O Hf O O Hf O O O Hf Hf O Hf O O O O Hf Hf O O Hf O O O O O Hf O O O Ba Ba O Mg Mg Mg Mg O O O O O Mg O Mg", "tags": "1001100011101111001100100000111001101100011111010110100111100001110011001211212221112211222111111221212222212112122211212211211122122112211122211111111111111111", "positions_angstrom": [[7.735, 10.201, 11.527], [8.002, 7.991, 5.893], [7.133, 3.147, 7.264], [8.048, 6.41, 9.293], [1.494, 4.627, 16.32], [8.863, 3.274, 5.356], [6.727, 7.056, 5.507], [1.797, 2.548, 8.343], [8.849, 8.183, 12.638], [5.217, 4.423, 12.788], [2.671, 3.114, 14.352], [3.029, 1.208, 6.429], [10.388, 10.098, 11.723], [6.205, 9.938, 11.995], [6.041, 3.23, 13.575], [10.108, 0.531, 15.424], [7.755, 9.486, 5.232], [6.931, 1.698, 5.008], [4.635, 4.595, 11.146], [1.9, 1.781, 13.973], [6.109, 5.636, 7.64], [7.339, 0.576, 7.368], [0.614, 4.385, 9.466], [2.779, 5.827, 8.245], [5.842, 5.8, 6.052], [6.678, 1.872, 8.135], [9.803, 2.257, 7.812], [6.895, 0.259, 5.809], [4.772, 7.654, 10.73], [0.586, 1.802, 15.016], [1.748, 5.725, 15.066], [10.271, 7.116, 8.024], [10.006, 3.238, 6.494], [2.006, 0.115, 10.538], [4.653, 2.93, 10.822], [5.298, 10.439, 5.811], [5.964, 4.925, 10.184], [5.934, 2.004, 10.951], [10.113, 4.796, 6.94], [2.876, 5.554, 6.645], [8.895, 7.682, 8.683], [6.976, 2.022, 9.714], [7.279, 3.816, 14.5], [4.374, 6.321, 11.593], [9.042, 9.221, 11.431], [1.443, 6.686, 10.503], [8.03, 8.326, 7.478], [2.99, 4.656, 10.671], [1.516, 6.285, 6.06], [5.836, 8.388, 11.752], [0.811, 0.885, 11.233], [4.183, 9.732, 7.977], [5.305, 0.449, 11.06], [0.881, 2.665, 5.844], [4.234, 6.1, 5.922], [9.216, 8.675, 9.914], [2.781, 0.453, 14.217], [3.574, 8.603, 10.472], [1.921, 5.416, 9.622], [3.01, 3.944, 6.452], [10.464, 6.344, 6.601], [6.355, 4.455, 5.237], [4.367, 0.51, 7.015], [2.33, 7.962, 12.964], [6.657, 2.285, 12.382], [6.475, 6.041, 9.126], [2.219, 2.569, 6.763], [7.271, 3.165, 5.652], [0.359, 2.815, 9.016], [5.616, 7.37, 9.413], [9.401, 7.14, 5.594], [5.075, 1.674, 7.917], [0.498, 1.767, 18.99], [9.293, 9.66, 22.259], [6.148, 9.205, 17.81], [2.322, 7.449, 17.466], [5.792, 8.197, 20.865], [9.13, 5.338, 18.495], [2.293, 0.42, 20.679], [2.293, 2.945, 20.867], [7.543, 0.454, 22.634], [7.5, 7.836, 17.156], [3.641, 4.497, 18.078], [6.198, 1.442, 16.808], [7.542, 7.078, 21.155], [4.041, 5.704, 22.626], [5.674, 6.77, 16.985], [3.622, 3.672, 16.011], [2.293, 9.662, 22.26], [4.044, 8.512, 22.686], [9.291, 0.414, 20.676], [5.748, 0.554, 18.505], [7.644, 1.234, 19.032], [8.987, 9.134, 17.66], [3.809, 9.943, 18.238], [7.509, 7.849, 15.193], [7.185, 3.156, 16.479], [4.043, 0.454, 22.63], [2.293, 8.195, 20.868], [0.368, 6.915, 18.992], [5.793, 5.671, 20.674], [2.161, 5.744, 18.58], [4.043, 1.829, 21.16], [9.292, 2.94, 20.87], [5.793, 4.413, 22.256], [7.54, 3.264, 22.685], [4.041, 7.08, 21.157], [0.456, 3.0, 17.152], [7.542, 8.512, 22.682], [4.216, 8.227, 17.354], [4.138, 1.734, 19.105], [0.544, 3.261, 22.685], [7.535, 6.738, 18.978], [5.794, 9.663, 22.259], [9.294, 8.191, 20.867], [0.54, 5.702, 22.635], [9.479, 0.283, 18.623], [4.095, 6.815, 19.083], [9.296, 5.664, 20.674], [2.376, 0.763, 18.558], [2.287, 5.668, 20.676], [4.043, 3.263, 22.685], [0.508, 4.387, 18.648], [0.357, 8.112, 17.181], [0.542, 7.075, 21.16], [9.66, 1.262, 16.865], [5.549, 5.345, 18.413], [0.946, 7.1, 15.438], [0.543, 8.511, 22.687], [7.542, 5.705, 22.626], [6.07, 10.086, 13.59], [2.292, 4.412, 22.258], [7.542, 1.827, 21.16], [9.169, 3.878, 16.781], [5.538, 4.221, 16.583], [0.543, 1.826, 21.159], [5.792, 2.946, 20.865], [9.259, 6.632, 16.959], [0.872, 9.807, 18.35], [2.403, 2.155, 17.046], [5.795, 0.42, 20.678], [9.293, 4.412, 22.259], [0.54, 0.452, 22.631], [4.008, 8.939, 15.538], [-0.012, 1.891, 10.275], [5.205, 7.043, 14.062], [9.195, 5.983, 14.019], [1.234, 1.776, 12.508], [2.254, 6.156, 12.229], [2.166, 9.044, 14.515], [3.703, 10.331, 9.69], [4.69, 0.382, 14.749], [7.306, 4.239, 18.359], [3.384, 5.622, 15.223], [8.827, 0.371, 14.556], [0.498, 9.675, 15.652], [1.167, 5.308, 13.636], [7.923, 9.333, 14.044], [5.1, 2.434, 14.649], [1.8, 8.623, 11.176]]}, "run_times": ["melt and quench of 2 cells with the learned potential PET-MAD, 64 runs (160 atoms): 1,922 to 4,741 s each on 4 vCPUs (AMD EPYC, Intel Xeon).", "r²SCAN relaxation, 128 runs (160 atoms): 96 to 1,049 s each on 16 vCPUs (AMD EPYC, Intel Xeon).", "HSE06 single point, 4 runs (160 atoms): 416 to 700 s each on 16 vCPUs (AMD EPYC, Intel Xeon)."]}